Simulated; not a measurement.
{"formula": "KLiWO4·H2O", "space_group": "Pbca", "property": "pair of antisites", "of": {"defect": "K and Li on each other's sites", "ends_as": "another defect, in which an exchanged atom lies far from the site that it was given", "charge": 0}, "method": {"name": "r²SCAN supercell, relaxed in a fixed cell", "program": "dft", "known_error": "It wasn't checked against measurement; in our tests larger cells changed it by up to 0.52 eV, and may change it by more where the two atoms aren't neighbours or leave their sites."}, "notes": ["Two nearby atoms of unlike elements, from among K, Li and W, were exchanged in a supercell of 160 atoms that repeats every 13.1 Å, and all atoms were relaxed in the fixed cell.", "Only the neutral defect was calculated, though in a crystal with a gap a charged one may cost less.", "The values leave out spin–orbit coupling.", "The remaining notes are on the crystal's structure and ground state.", "In a wide-gap oxide of Ti, V, Nb, Ta, Mo or W, the gap in r²SCAN is typically 0 to 15% below the measured edge of absorption, by our tests."], "caution": "Some of these results are doubtful; see the notes after them.", "structure": {"cell": {"a": 7.691, "b": 12.837, "c": 10.628}, "sites": [["K", "8c", 0.1883, 0.1332, 0.197], ["Li", "8c", 0.0132, 0.1768, 0.9317], ["W", "8c", 0.0631, 0.6235, 0.87], ["O", "8c", 0.0334, 0.0031, 0.6669], ["O", "8c", 0.0666, 0.1945, 0.5191], ["O", "8c", 0.0809, 0.7012, 0.7316], ["O", "8c", 0.1384, 0.6056, 0.4462], ["O", "8c", 0.2251, 0.1007, 0.934], ["H", "8c", 0.1597, 0.5302, 0.4431], ["H", "8c", 0.2514, 0.6357, 0.4723]], "relaxed_in": "r²SCAN", "starting_structure": "a measured one from the Crystallography Open Database"}, "values": {"energy_to_exchange_two_nearby_atoms_eV": 1.78}, "ground_state": {"method": "r²SCAN", "program": "dft", "energy_above_hull_meV_per_atom": 0, "magnetic_order": "none"}, "notes_on_the_results": {"notes": ["The cheapest pair is K–Li (3.17 Å), whose exchange takes 1.78 eV.", "The exchanged Li ends 1.2 Å from the site that it was given, so the energy is that of what the swap turns into, and not of a plain pair of antisites. The distances that shorten by 0.4 Å or more, to under 3.6 Å, are 1 K–O from 2.99 to 2.56 Å, 1 K–Li from 4.01 to 3.16 Å, 1 K–W from 3.97 to 3.55 Å, 2 Li–O from 2.79 to 2.01 Å, 1 Li–O from 2.84 to 2.10 Å, 1 K–O from 3.59 to 2.99 Å and 17 more, which may include new bonds. In all, 1 Li, 3 O and 1 H move by 0.6 to 1.2 Å.", "The crystal's gap in r²SCAN is 5.74 eV, and the swap leaves no level deep in it, and no free electrons or holes. Its filled levels lie up to about 0.3 eV above the valence band.", "A learned potential (PET-OMat) finds the crystal itself ready to distort, which may be its own error, so DFT started from the undistorted crystal. Other minima weren't looked for, and one may be lower. Also relaxed: Li–W (3.37 Å), 2.01 eV higher; K–W (3.74 Å), 2.99 eV higher; Li–W (3.33 Å), 3.57 eV higher; Li–W (3.39 Å), 4.37 eV higher; K–W (3.89 Å), 5.31 eV higher; K–W (3.97 Å), 5.75 eV higher; K–W (4.10 Å), 7.87 eV higher."]}, "run_times": {"this_property": ["Choice of a supercell: 2 s on 16 vCPUs (Intel Xeon).", "The learned potential PET-OMat, relaxations of a supercell with an antisite pair (160 atoms, 8 defect positions): 5.9 min on 16 vCPUs (AMD EPYC).", "r²SCAN relaxation in a fixed cell, 9 runs (160 atoms, 4 k-points): from 59 s (10 steps) to 10 min (41 steps) on 16 vCPUs, summing to 35 min.", "r²SCAN single point, 19 runs: from 14 s (80 atoms, 16 k-points) to 78 s (160 atoms, 4 k-points, spin-polarised) on 16 vCPUs, summing to 17 min.", "Together these used 16 vCPU-hours.", "Its runs, timed or not, include those on the perfect crystal."]}}